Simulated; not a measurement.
{"material": "amorphous SiO₂/largely crystalline HfO₂ with an oxide layer of 75% Li and 25% Sr", "family": "dipole layers between amorphous silica and largely crystalline hafnia", "design": {"dopant": "Sr", "codopant": "Li", "share": 75}, "added_cations_1e14_per_cm2": {"Li": 5.44, "Sr": 1.81}, "method": "Learned potentials made this structure. NEP89 quenched the two films, and PET-MAD relaxed them, and then, with every mass set to 25 u, melted the middle of the stack at 5000 K, held it at 3200 K for 4.5 ps, cooled it to 1400 K in 9 ps and then to 100 K, and relaxed it. r²SCAN at 500 eV (PAW, Γ point, dipole correction) then relaxed it for up to 12 steps, towards 0.12 eV/Å. Atoms tagged 0 stayed where the potentials put them, and those tagged 2 moved as one body. The undoped stacks' and crystalline oxides' values were calculated beforehand in the DFT code, with the same PAW files. A threshold shift is the vacuum step of a blank, which is the same stack with a layer of HfO₂, less this stack's.", "check_against_measurements": "This method missed its check: for six elements, differences between mean shifts were 0.32 V off, where 0.25 was allowed and predicting no change gives 0.44. That supports a large change's direction, and not its size. The other quantities are unchecked. No measured shift was compared for Li. Measured with Sr alone, in other stacks: the most negative of five caps of unknown dose (Kirsch et al., Applied Physics Letters, 2008), whose shifts were 0.25 to 0.6 V in size (Sivasubramani et al., VLSI Symposium 2007).", "limits": "There is no silicon channel, gate metal or fixed charge, and the layer was put at the interface by hand. The potentials have no explicit long-range electrostatics. PET-MAD's energies favour large dipoles more than r²SCAN's do, so it probably exaggerates differences between layers. The slab's free faces can set its gap. The melt's height is fixed by an assumed volume for each oxide, which the added thickness mostly repeats.", "note": "This is one small glass. Its step scatters from glass to glass by 0.6 to 1.2 V, depending on the layer, so only the mean of many is a prediction. A state's shares are as the DFT code divides it among the atoms, and another division would give other shares.", "zero_of_the_shifts": "The blank only adds HfO₂ to HfO₂, which should shift nothing, yet its vacuum step lies 0.26 ± 0.05 V from that of the stack with no layer, for an unknown cause. So the zero of these shifts is unsure by about that much, and those from the blank were mostly more negative than the measured ones.", "threshold_shift_of_all_cells_V": {"mean": -1.035, "standard_error": 0.076, "cells": 128, "mean_from_the_stack_with_no_layer": -0.77}, "r2SCAN": {"vacuum_step_hafnia_less_silica_eV": -0.377, "slab_gap_eV": 4.155, "highest_filled_state_shares": {"Si": 0.01, "O": 0.94, "Hf": 0.04, "Li": 0.01, "Sr": 0.0}, "lowest_empty_state_shares": {"Si": 0.21, "O": 0.63, "Hf": 0.09, "Li": 0.04, "Sr": 0.02}, "threshold_shift_V": -1.228, "largest_force_left_eV_per_angstrom": 0.074, "dopants": {"Li": {"effective_coordination_number": 3.07, "oxygen_bond_angstrom": 1.948, "share_of_its_oxygens_on_Si": 0.53, "share_of_its_oxygens_on_Hf": 0.74}, "Sr": {"effective_coordination_number": 5.12, "oxygen_bond_angstrom": 2.498, "share_of_its_oxygens_on_Si": 0.89, "share_of_its_oxygens_on_Hf": 0.22}}, "Si_O_Si_bridges": 37, "oxygens_on_one_Si": 21, "O_O_bonds": 0}, "structure_from_the_learned_potentials": {"cell_angstrom": [10.5, 10.5, 28.0], "elements": "Si Si O O Si O O Si O Si Si Si O O O O Si Si O O O O Si O O O O O Si O Si O O O O O Si O Si O Si O O O O O O O O O Si O Si Si Si Si O Si O O O O O Si Si O O O O O O Si O Hf O Hf O O O O O O O O O Hf O Hf Hf O O O O O O Hf Hf O Hf Hf O O O O O O Hf Hf O Hf Hf Hf O O Hf O Hf O O Hf O Hf O O Hf Hf O Hf O O O O O O Hf O O O O Hf O Hf O O O O Li O Sr O O Li Sr Li Li Li Li", "tags": "0110000100011010001011010101101001010110101110000001011100011110110101012221211111212112122112121111211222211121222122222222121122211122112211111111111111111", "positions_angstrom": [[4.136, 7.156, 6.384], [6.321, 9.57, 14.391], [8.462, 4.628, 11.175], [8.192, 3.64, 8.702], [0.783, 10.255, 6.036], [3.46, 0.611, 9.068], [5.888, 6.121, 8.602], [4.258, 6.224, 11.882], [10.328, 5.417, 7.98], [1.398, 2.364, 6.529], [1.23, 7.497, 5.955], [5.683, 7.715, 17.917], [6.678, 10.252, 12.956], [1.045, 3.868, 6.105], [2.134, 4.526, 10.088], [9.166, 0.664, 8.901], [3.33, 0.616, 7.46], [4.938, 7.411, 8.999], [4.735, 7.696, 19.221], [4.761, 0.127, 6.921], [4.728, 9.193, 14.253], [4.779, 6.356, 13.373], [5.347, 4.935, 7.58], [3.418, 0.213, 11.683], [4.253, 4.158, 8.489], [6.585, 0.037, 15.637], [7.31, 9.97, 7.136], [0.357, 5.132, 12.079], [9.004, 8.264, 10.556], [4.71, 5.647, 6.264], [8.365, 3.274, 10.268], [0.608, 2.029, 7.91], [0.932, 1.259, 5.4], [1.168, 0.88, 10.24], [3.703, 7.352, 7.942], [4.567, 4.766, 11.124], [5.804, 9.42, 7.205], [4.845, 2.076, 14.348], [9.369, 4.631, 12.544], [8.168, 1.87, 6.755], [0.007, 1.558, 9.32], [9.794, 10.191, 6.632], [7.372, 2.2, 10.873], [3.488, 2.502, 10.598], [2.626, 6.318, 12.03], [0.265, 6.257, 5.511], [1.03, 7.616, 7.584], [5.348, 8.243, 6.137], [2.071, 10.156, 7.054], [5.714, 8.797, 8.708], [7.937, 3.423, 7.128], [9.907, 2.654, 10.326], [8.584, 0.428, 7.379], [2.798, 0.984, 10.472], [3.658, 3.994, 10.001], [1.517, 5.617, 11.113], [6.418, 3.913, 6.952], [10.377, 4.962, 6.418], [2.784, 7.264, 5.527], [4.674, 7.328, 10.647], [1.069, 6.777, 10.097], [10.073, 9.139, 17.07], [9.96, 0.528, 14.188], [0.256, 6.779, 8.749], [3.404, 1.999, 15.134], [7.571, 8.781, 10.748], [2.973, 2.084, 6.831], [9.362, 7.538, 9.173], [0.846, 8.879, 5.184], [9.463, 3.147, 13.159], [8.918, 4.305, 6.173], [5.932, 4.578, 17.827], [3.486, 0.365, 22.752], [10.106, 7.363, 21.288], [5.972, 2.113, 20.988], [9.238, 5.349, 18.553], [5.969, 5.612, 20.995], [0.134, 4.015, 15.765], [3.982, 1.52, 16.599], [4.6, 8.482, 16.946], [7.979, 2.562, 15.677], [8.793, 5.732, 13.564], [0.72, 9.111, 20.996], [7.091, 8.493, 18.083], [0.718, 5.614, 21.001], [6.171, 1.916, 16.107], [7.174, 8.196, 14.656], [2.193, 2.114, 22.38], [0.761, 10.041, 15.32], [8.734, 3.862, 22.757], [8.695, 2.118, 20.792], [7.472, 4.382, 18.357], [9.809, 0.4, 19.166], [3.448, 2.12, 20.796], [0.287, 1.315, 16.576], [10.105, 3.863, 21.285], [4.067, 1.998, 18.558], [2.185, 9.034, 16.623], [0.808, 7.473, 17.294], [0.678, 1.804, 18.45], [5.97, 9.112, 20.993], [9.177, 6.377, 16.774], [10.062, 3.593, 19.12], [3.446, 9.111, 20.799], [3.484, 3.862, 22.754], [8.692, 5.612, 20.8], [2.192, 5.612, 22.385], [8.742, 7.094, 14.979], [5.874, 6.184, 17.472], [8.865, 9.142, 18.651], [2.191, 9.111, 22.383], [3.412, 8.036, 15.221], [8.734, 0.366, 22.747], [8.733, 7.363, 22.758], [7.44, 9.111, 22.381], [9.756, 7.378, 19.114], [10.108, 0.363, 21.28], [6.293, 3.862, 22.806], [3.443, 5.612, 20.798], [7.442, 2.114, 22.377], [3.483, 7.362, 22.753], [4.858, 0.364, 21.282], [6.295, 0.365, 22.806], [1.043, 3.861, 22.812], [9.745, 2.389, 15.03], [7.44, 5.612, 22.383], [2.282, 6.433, 16.011], [3.278, 9.249, 18.608], [1.045, 0.364, 22.806], [1.043, 7.365, 22.816], [6.292, 7.363, 22.809], [4.881, 3.974, 18.992], [4.66, 0.188, 19.216], [2.08, 8.88, 14.065], [4.855, 3.862, 21.281], [8.694, 9.109, 20.798], [2.251, 3.137, 18.016], [1.933, 7.784, 18.868], [0.72, 2.115, 20.993], [4.855, 7.361, 21.282], [6.129, 1.895, 18.048], [1.804, 4.477, 16.537], [2.938, 3.562, 15.141], [2.222, 0.569, 18.698], [10.093, 8.705, 11.581], [0.813, 5.557, 18.02], [3.189, 10.202, 13.391], [2.292, 0.948, 14.645], [8.836, 0.46, 12.064], [5.54, 3.964, 16.379], [10.314, 8.171, 14.738], [6.034, 8.827, 11.682], [5.413, 1.696, 12.09], [7.498, 2.498, 19.228], [4.723, 4.629, 14.744], [2.119, 5.96, 19.46], [0.733, 8.118, 12.977]]}, "structure_after_r2SCAN": {"cell_angstrom": [10.5, 10.5, 28.0], "elements": "Si Si O O Si O O Si O Si Si Si O O O O Si Si O O O O Si O O O O O Si O Si O O O O O Si O Si O Si O O O O O O O O O Si O Si Si Si Si O Si O O O O O Si Si O O O O O O Si O Hf O Hf O O O O O O O O O Hf O Hf Hf O O O O O O Hf Hf O Hf Hf O O O O O O Hf Hf O Hf Hf Hf O O Hf O Hf O O Hf O Hf O O Hf Hf O Hf O O O O O O Hf O O O O Hf O Hf O O O O Li O Sr O O Li Sr Li Li Li Li", "tags": "0110000100011010001011010101101001010110101110000001011100011110110101012221211111212112122112121111211222211121222122222222121122211122112211111111111111111", "positions_angstrom": [[4.136, 7.156, 6.384], [6.192, 9.876, 14.347], [8.553, 4.826, 11.035], [8.192, 3.64, 8.702], [0.783, 10.255, 6.036], [3.46, 0.611, 9.068], [5.888, 6.121, 8.602], [4.355, 6.206, 11.835], [10.328, 5.417, 7.98], [1.398, 2.364, 6.529], [1.23, 7.497, 5.955], [5.486, 8.166, 17.91], [6.527, 10.513, 12.884], [1.045, 3.868, 6.105], [2.126, 4.624, 10.059], [9.166, 0.664, 8.901], [3.33, 0.616, 7.46], [4.938, 7.411, 8.999], [4.545, 8.147, 19.212], [4.761, 0.127, 6.921], [4.634, 9.377, 14.23], [5.034, 6.278, 13.237], [5.347, 4.935, 7.58], [3.449, 0.301, 11.686], [4.253, 4.158, 8.489], [6.399, 0.428, 15.538], [7.31, 9.97, 7.136], [0.409, 5.206, 12.096], [8.998, 8.363, 10.54], [4.71, 5.647, 6.264], [8.4, 3.387, 10.278], [0.608, 2.029, 7.91], [0.932, 1.259, 5.4], [1.158, 0.879, 10.226], [3.703, 7.352, 7.942], [4.583, 4.739, 11.066], [5.804, 9.42, 7.205], [4.706, 2.497, 14.321], [9.343, 4.912, 12.474], [8.168, 1.87, 6.755], [-0.004, 1.57, 9.326], [9.794, 10.191, 6.632], [7.367, 2.382, 10.931], [3.397, 2.545, 10.544], [2.725, 6.33, 12.037], [0.265, 6.257, 5.511], [1.03, 7.616, 7.584], [5.348, 8.243, 6.137], [2.071, 10.156, 7.054], [5.714, 8.797, 8.708], [7.937, 3.423, 7.128], [9.905, 2.672, 10.334], [8.584, 0.428, 7.379], [2.785, 1.004, 10.461], [3.615, 4.027, 9.97], [1.561, 5.709, 11.129], [6.418, 3.913, 6.952], [10.377, 4.962, 6.418], [2.784, 7.264, 5.527], [4.675, 7.334, 10.615], [1.088, 6.846, 10.096], [9.888, 9.603, 17.06], [9.799, 0.905, 14.175], [0.256, 6.779, 8.749], [3.257, 2.427, 15.102], [7.562, 8.874, 10.752], [2.973, 2.084, 6.831], [9.37, 7.56, 9.198], [0.846, 8.879, 5.184], [9.233, 3.474, 13.169], [8.918, 4.305, 6.173], [5.736, 5.039, 17.771], [3.282, 0.839, 22.728], [9.902, 7.837, 21.264], [5.768, 2.588, 20.964], [9.039, 5.814, 18.536], [5.766, 6.086, 20.971], [-0.008, 4.446, 15.643], [3.812, 1.95, 16.577], [4.43, 9.016, 16.98], [7.867, 2.916, 15.793], [8.816, 6.144, 13.362], [0.517, 9.585, 20.972], [6.916, 8.89, 18.081], [0.514, 6.088, 20.977], [6.019, 2.305, 16.105], [7.135, 8.565, 14.616], [1.989, 2.588, 22.356], [0.598, 10.465, 15.317], [8.53, 4.336, 22.733], [8.491, 2.592, 20.768], [7.26, 4.89, 18.346], [9.618, 0.872, 19.132], [3.244, 2.594, 20.772], [0.163, 1.748, 16.548], [9.902, 4.337, 21.261], [3.876, 2.465, 18.529], [1.997, 9.531, 16.663], [0.606, 7.925, 17.292], [0.493, 2.271, 18.432], [5.767, 9.586, 20.969], [8.955, 6.783, 16.734], [9.86, 4.052, 19.082], [3.242, 9.585, 20.775], [3.28, 4.337, 22.73], [8.488, 6.086, 20.776], [1.988, 6.086, 22.361], [8.646, 7.396, 14.894], [5.581, 6.639, 17.401], [8.674, 9.609, 18.626], [1.988, 9.586, 22.359], [3.214, 8.514, 15.348], [8.53, 0.84, 22.723], [8.529, 7.837, 22.734], [7.237, 9.585, 22.357], [9.576, 7.849, 19.072], [9.905, 0.837, 21.256], [6.089, 4.336, 22.782], [3.239, 6.086, 20.774], [7.239, 2.588, 22.353], [3.279, 7.836, 22.729], [4.655, 0.838, 21.258], [6.092, 0.839, 22.782], [0.839, 4.335, 22.788], [9.585, 2.776, 15.029], [7.237, 6.086, 22.359], [2.152, 6.885, 16.007], [3.076, 9.726, 18.629], [0.842, 0.838, 22.782], [0.839, 7.839, 22.792], [6.089, 7.838, 22.785], [4.677, 4.441, 18.924], [4.468, 0.654, 19.194], [1.932, 9.312, 14.101], [4.651, 4.337, 21.257], [8.491, 9.583, 20.774], [2.059, 3.6, 17.963], [1.753, 8.215, 18.848], [0.517, 2.589, 20.969], [4.652, 7.835, 21.258], [5.945, 2.328, 18.038], [1.636, 4.929, 16.471], [2.789, 3.985, 15.116], [2.022, 1.04, 18.715], [10.081, 8.858, 11.549], [0.606, 5.994, 17.947], [3.109, 10.54, 13.414], [2.167, 1.361, 14.597], [8.729, 0.582, 12.058], [5.441, 4.369, 16.328], [10.22, 8.494, 14.812], [5.967, 9.061, 11.636], [5.344, 2.011, 12.09], [7.33, 2.971, 19.183], [4.692, 4.916, 14.619], [1.912, 6.387, 19.429], [0.649, 8.435, 13.042]]}, "run_times": ["melt and quench of 2 cells with the learned potential PET-MAD, 64 runs (157 atoms): 3,216 to 5,076 s each on 4 vCPUs (AMD EPYC).", "r²SCAN relaxation, 128 runs (157 atoms): 80 to 782 s each on 16 vCPUs (AMD EPYC, Intel Xeon).", "HSE06 single point, 4 runs (157 atoms): 375 to 654 s each on 16 vCPUs (AMD EPYC)."]}